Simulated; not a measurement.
{"formula": "PdCu2Zn8", "space_group": "Imm2", "property": "orbital make-up of the electronic states", "method": {"name": "r²SCAN, with Löwdin's projections of the states", "program": "our DFT code", "known_error": "In our tests on 61 crystals, our DFT code and VASP agreed within 0.05 eV on a centre and 1 point on a share nine times in ten, but another choice of orbitals often changes a share by 10 to 60% of itself, and typically moves a centre by 0.1 eV, or by 0.3 for an early metal's d and 0.7 for a metal's p."}, "notes": ["Our DFT code projects the states on free atoms' orbitals, made orthogonal by Löwdin's method, and our own script averages over energy, so counts and shares are approximate.", "A shell's centre is the mean energy of the middle 80% of its filled states, over all its element's atoms, and its marks are the means around their 10% and 90% points. Its count includes its share of the bonds, so a formally empty shell has one too.", "In our tests against measurement (in arXiv:1505.05245 and arXiv:2007.11150), r²SCAN put the d states of Zn and Cd 1.6 to 3.2 eV too high.", "Energies are from the Fermi level, and states are counted down to −12 eV, or −17 for Zn 3d. A shell may have gaps between its marks, so its centre is a mean and needn't be a level. Weight in a distant band can pull a mark far out, and the centre too.", "Densities of states are of both spins, and are converged to about 5%, except beside narrow peaks and in dips. Those at the Fermi level are averaged over about 0.1 eV, so beside a steep edge they take in its tail."], "caution": "Some of these results are doubtful; see the notes after them.", "structure": {"cell": {"a": 4.093, "b": 12.076, "c": 6.154}, "sites": [["Pd", "2a", 0, 0, 0], ["Cu", "4d", 0, 0.3509, 0.0544], ["Zn", "2a", 0, 0, 0.5699], ["Zn", "2b", 0, 0.5, 0.7878], ["Zn", "4d", 0, 0.166, 0.2808], ["Zn", "4d", 0, 0.1923, 0.7659], ["Zn", "4d", 0, 0.3643, 0.4762]], "relaxed_in": "r²SCAN", "starting_structure": "a calculated one from the Alexandria database"}, "values": {"filled_shells": {"Pd 4d": {"electrons_per_atom": 9.6, "centre_eV": -3.4, "lower_mark_eV": -5.5, "upper_mark_eV": -2.1}, "Cu 3d": {"electrons_per_atom": 9.8, "centre_eV": -3.35, "lower_mark_eV": -4.3, "upper_mark_eV": -2.6}, "Zn 3d": {"electrons_per_atom": 10.0, "centre_eV": -7.73, "lower_mark_eV": -8.3, "upper_mark_eV": -7.1}}, "states_at_the_fermi_level_per_eV_per_atom": 0.26, "mean_states_per_eV_per_atom_in_ranges_from_the_fermi_level": {"−1.5 to 0 eV": 0.29, "−0.3 to 0 eV": 0.27, "0 to 0.3 eV": 0.25, "0 to 1.5 eV": 0.19}, "shares_at_the_fermi_level_percent": {"Cu 3d": 5, "Pd 4d": 5, "Zn 3d": 2, "the rest": 88}, "states_at_the_fermi_level_per_eV_per_atom_of_its_element": {"Pd 4d": 0.14, "Cu 3d": 0.074, "Zn 3d": 0.006}}, "ground_state": {"method": "r²SCAN", "program": "our DFT code", "energy_above_hull_meV_per_atom": 77, "magnetic_order": "none"}, "notes_on_the_results": {"notes": ["Within 1.5 eV of the Fermi level the density of states, per eV and atom and averaged over about 0.1 eV, is highest (0.34) at the lower end of that range. Within 1.5 eV of the Fermi level it is lowest (0.15) at +0.90 eV.", "The rest of the states lies in shells that aren't named, such as most elements' outer s, or in no orbital, as between the atoms. At the Fermi level it is so large that the named shells are a poor description. Most metals' empty p shells aren't projected on, so their neighbours' counts and shares take in part of that weight.", "The remaining notes are on the crystal's structure and ground state.", "The crystal's relaxation began in space group C2 with 11 atoms in the primitive cell, and ended within 0.03 Å of the higher symmetry of space group Imm2."]}, "run_times": {"this_property": ["Our DFT code, r²SCAN single point with density of states (11 atoms, 9×9×9 k-mesh, 17×17×17 k-mesh for the density of states): 1.8 min on 16 vCPUs (AMD EPYC)."]}}